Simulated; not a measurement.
{"formula": "La2PdInO6", "space_group": "P2_1/c", "property": "Bader charges", "method": {"name": "r²SCAN, with Bader's analysis of the density", "program": "our DFT code", "known_error": "In our tests on over 100 crystals, our DFT code's and VASP's mean charges of an element differed by 0.01 e in the median, and by about 0.3 e at most, in perchlorates, where our DFT code's match a calculation with all the electrons."}, "notes": ["Sites are numbered by element in the order of the structure's list, and are given only where an element's atoms differ by 0.05 e or more.", "A Bader charge is not an oxidation state: in a salt it's usually smaller, and in an alloy it also counts how the atoms share the space.", "Our own script averages the atoms' charges, and gives any maximum of the density on a bond between two like atoms of a non-metal or metalloid to those atoms.", "The remaining notes are on the crystal's structure and ground state.", "r²SCAN can choose the wrong magnetic order, or give one to a crystal that really has none."], "caution": "The crystal's structure or ground state is in some doubt; see the notes after the results.", "values": {"mean_charges_e": {"La": 2.16, "Pd": 1.23, "In": 1.91, "O": -1.24}, "charges_of_unlike_sites_e": {"O1": -1.27, "O2": -1.24, "O3": -1.22}, "mean_basin_volumes_Å3": {"La": 17.9, "Pd": 12.4, "In": 11.3, "O": 12.8}}, "structure": {"cell": {"a": 5.65, "b": 6.06, "c": 9.756, "beta": 125.12}, "sites": [["La", "4e", 0.2324, 0.0683, 0.7511], ["Pd", "2a", 0, 0, 0], ["In", "2d", 0.5, 0, 0.5], ["O", "4e", 0.1397, 0.1851, 0.4418], ["O", "4e", 0.2497, 0.6895, 0.4495], ["O", "4e", 0.35, 0.0374, 0.2411]], "relaxed_in": "r²SCAN", "starting_structure": "a calculated one from the Alexandria database"}, "ground_state": {"method": "r²SCAN", "program": "our DFT code", "energy_above_hull_meV_per_atom": 61, "magnetic_order": "antiferromagnetic"}, "notes_on_the_results": {"notes": ["The remaining notes are on the crystal's structure and ground state.", "Without a U, the gap in r²SCAN of a compound with moments on an open d shell can be several times too narrow."]}, "run_times": {"this_property": ["Our DFT code, r²SCAN single point with Bader charges (40 atoms, 84 k-points, spin-polarised): 1.8 min on 16 vCPUs (AMD EPYC)."]}}